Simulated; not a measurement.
{"formula": "AsS2", "space_group": "C2", "property": "quasiparticle band gap", "method": {"name": "G₀W₀ from r²SCAN, without phonons or spin–orbit coupling, but for the values that name the coupling", "program": "dft", "known_error": "In our tests on 44 semiconductors without heavy atoms, none an oxide, G₀W₀ from r²SCAN missed the measured band gap by 0.15 eV on average, and was more often too wide."}, "notes": ["For the gap with spin–orbit coupling, each band edge is moved as the coupling moves it in r²SCAN.", "The DFT code gives the quasiparticle levels, and our own scripts extrapolate them in plane waves and k-points and interpolate them onto a denser mesh of k-points.", "Coordinates of k are in the reciprocal axes of the conventional cell."], "values": {"band_gap_eV": 2.74, "gap_type": "indirect", "valence_top_at": "near k = (1, 0.25, 0)", "conduction_bottom_at": "zone-boundary point k = (1, 0, −0.5)", "least_direct_gap_eV": 3.05, "least_direct_gap_at": "near k = (0.83, 0.2, −0.33)", "numerical_error_eV": 0.06, "quasiparticle_weight_at_valence_top": 0.75, "quasiparticle_weight_at_conduction_bottom": 0.78, "gap_between_the_same_states_in_r²SCAN_eV": 1.89, "gap_between_the_same_states_with_bare_exchange_eV": 8.0, "band_gap_with_spin_orbit_eV": 2.7, "conduction_bottom_with_spin_orbit_at": "near k = (0.83, 0, −0.42)", "least_direct_gap_with_spin_orbit_eV": 3.03}, "structure": {"cell": {"a": 14.36, "b": 4.114, "c": 11.344, "beta": 122.79}, "sites": [["As", "4c", 0.1321, 0, 0.4415], ["As", "4c", 0.1837, 0.9013, 0.0598], ["S", "4c", 0.031, 0.2404, 0.9368], ["S", "4c", 0.0848, 0.3411, 0.5635], ["S", "4c", 0.1711, 0.7656, 0.8589], ["S", "4c", 0.207, 0.3655, 0.3583]], "relaxed_in": "r²SCAN+rVV10", "starting_structure": "a calculated one from the Open Quantum Materials Database"}, "ground_state": {"method": "r²SCAN+rVV10", "program": "dft", "energy_above_hull_meV_per_atom": 16, "band_gap_eV": 1.87, "magnetic_order": "none"}, "notes_on_the_results": {"notes": ["G₀W₀ starts from r²SCAN without rVV10, whose gap on this structure is 1.88 eV.", "On 24 k-points, with the screening and the empty bands cut off at 100 eV, G₀W₀'s gap is an unconverged 2.67 eV. Extrapolating the mesh, from 10 and 24 points, changes that by 0.00 eV. Extrapolating the basis, by runs with harder PAW files and cutoffs of up to 260 eV on a coarser mesh, and by a remainder that is fitted to higher cutoffs in small cells, changes it by +0.08 eV. An edge lies between the mesh's points, where the correction is interpolated. The numerical error is about ±0.06 eV, mostly from the basis."]}, "run_times": {"this_property": ["G₀W₀@r²SCAN quasiparticle energies with their ground state, 4 runs (12 atoms): from 35 s (3 k-points, 694 bands, 100 eV screening cutoff) to 2.6 min (3 k-points, 1,410 bands, 165 eV screening cutoff) on 4 vCPUs (Intel Xeon), summing to 6.3 min.", "G₀W₀@r²SCAN quasiparticle energies with their ground state, 2 runs (12 atoms): 30 s (24 k-points, 694 bands, 100 eV screening cutoff) and 58 s (3 k-points, 2,735 bands, 260 eV screening cutoff) on 16 vCPUs (AMD EPYC).", "r²SCAN+rVV10 single point with band energies, 2 runs (12 atoms, 36 k-points): 12 s (bands at 4 k-points) and 17 s (bands at 8 k-points) on 4 vCPUs (Intel Xeon).", "r²SCAN single point, 2 runs (12 atoms): 11 s (36 k-points) and 19 s (144 k-points) on 4 vCPUs (AMD EPYC).", "r²SCAN single point with band energies (12 atoms, 36 k-points, bands at 88 k-points): 11 s on 16 vCPUs (AMD EPYC).", "r²SCAN single point with band energies (12 atoms, 36 k-points, bands at 39 k-points): 18 s on 4 vCPUs (AMD EPYC).", "r²SCAN+SOC single point with band energies (12 atoms, 36 k-points, with a search for the band edges over many further k-points): 17 s on 16 vCPUs (AMD EPYC).", "r²SCAN single point with band energies (12 atoms, 36 k-points, bands at 3 k-points): 15 s on 4 vCPUs (Intel Xeon).", "Together these used 62 vCPU-minutes."]}}